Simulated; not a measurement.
{"what": "Modifying a surface, as before an etch: N replaced by O, on bare NbN(100)", "coverage": "4 exchanges in the cell, which is 5.2 per nm², or 1/2 for each (1×1) cell of the unreconstructed face", "series": "The coverage changes, through 1, 2, 4, 6 and 8 in the cell.", "method": "Plane-wave PAW DFT in our DFT code, with a smooth cutoff centred on 570 eV, a shifted 4×4 mesh, a dipole correction, and Gaussian smearing of 0.2 eV, extrapolated to zero. Slabs and gases were relaxed in r²SCAN+rVV10. RPBE and rev-vdW-DF2 are single points on the r²SCAN+rVV10 structures and lattice, and of those only rev-vdW-DF2 has dispersion. The cell keeps the untreated lattice, so a modified layer can be strained. Energies have no zero-point, thermal or spin–orbit terms, and none is a barrier. Each slab's energy had a search for lower electronic states, spin-polarised ones included. Each gas is the lowest of a few shapes, in each functional's own lowest spin, which needn't be the measured ground state.", "starting_surface": "Nb₃₂N₃₂, over 77.5 Å². The slab was cut from the bulk crystal, with 4 atomic layers. The lowest 2 are held at the bulk's places.", "search": "Basin hopping with short anneals, on the learned potentials PET-MAD-XS and PET-MAD-S (1.6), which have no spin, tried 8,103 structures, with the added atoms on the surface, in its bonds and beneath it. The lowest structures on like materials and at a neighbouring coverage (after a further search) were also tried here, first on a learned potential. The surface's own atoms could move, but none was added or lost beyond the exchange, which fixes only the net composition. A structure didn't count if a molecule had come off, if two like added atoms had bonded, if one lay among the held atoms, or if it stood over 6 Å above the starting top. DFT calculated 16 of them and relaxed 4, with PET-MAD-S choosing the optimiser's steps. DFT ranked them without spin, apart from the few that had a search for lower states, and then tried 8 of the others again with spin. The lowest in this cell needn't be the real surface's form, nor one that it can reach.", "known_errors": "This surface's values haven't been checked against measurements. On elemental metals, r²SCAN+rVV10 overbound 14 measured adatoms by a mean 12% of their bonds (0.41 eV), and RPBE erred by 5%. Against nine measured enthalpies of reactions among main-group gases, the bare electronic energies were off by a mean 2% (0.16 eV) in r²SCAN+rVV10, 8% in RPBE, 5% in rev-vdW-DF2 and 2% in HSE06. Against four of tungsten's fluorides, which also lack spin–orbit coupling, r²SCAN+rVV10 overbound by a mean 7% (0.9 eV). Removal energies haven't been checked against measurements, and aren't etch rates. They can jump by several eV between coverages, with how well the hole heals. Of about 1,600 whose remaining atoms another calculation also reached, a fifth were over 10% lower with the rest in its lowest known form. RPBE's removal energies can be far below the others'. In one test each on Si, TiN and HfO₂, relaxing the slabs in RPBE at its own volume raised them by 1, 5 and 19% (up to 0.65 eV), which closed under a fifth of that difference. A second search, twice as hard and from another seed, ended over 0.05 eV a cell above or below the first in 3 of 78 plain overlayers, and in 33 of 76 rebuilt layers. Those 33 differed by a median 3% of the mean reaction energy (0.04 eV), and four by over 10%. On the same structures and one k-point, VASP differed from our DFT code by a mean 0.7% in both 173 reaction energies (0.01 eV) and 100 removal energies (0.03 eV). Lower structures can still have been missed. A rebuilt layer's shift of levels depends on the structure that its search ended in, which all the methods share. In 76 such layers a second search moved it by a mean 22% (0.24 eV) in r²SCAN+rVV10, and by up to 2 eV, with a change of sign. It moved 78 plain overlayers' shifts by a mean 4%, and seven of those by 0.05 to 0.5 eV.", "doubts": ["Some of these results are doubtful; see the notes after them."], "lowest_structure_in_r²SCAN+rVV10": "Back bonds broken in the cell, besides those of the atoms that were exchanged: 0. Added atoms that lie beneath a neighbour: 0. Added atoms that lie within the surface, under atoms that they aren't bonded to: 2.", "reaction_energies_eV (negative is downhill)": [{"reaction": "N(surface) + H₂O(g) + 1/2 H₂(g) → O(surface) + NH₃(g)", "mean_from_the_starting_surface": {"r²SCAN+rVV10": -0.48, "RPBE": -0.52, "rev-vdW-DF2": -0.21}, "methods_on_its_sign": "they agree", "mean_from_2_to_4_in_the_cell": {"r²SCAN+rVV10": -0.61, "RPBE": -0.62, "rev-vdW-DF2": -0.31}}, {"reaction": "N(surface) + 1/2 O₂(g) → O(surface) + 1/2 N₂(g)", "mean_from_the_starting_surface": {"r²SCAN+rVV10": -1.97, "RPBE": -2.08, "rev-vdW-DF2": -1.8}, "methods_on_its_sign": "they agree"}], "taking_off_an_atom": {"about": "The energy to take one atom of the surface into the gas, alone or with ligands from within 5 Å. PET-MAD-S ranked up to 12 unlike atoms that have enough within that reach, mostly with only their own and the nearest others, and DFT relaxed what the easiest of those left behind. That had no further search, so each value is an upper bound on its reaction's energy in this cell. A lone atom was taken from a modified site. Bonds and moves are net changes, since a like atom can drop into the hole. Only these products were tried.", "from_this_surface": [{"leaves_as": "NbO(g)", "its_unpaired_electrons_in_r²SCAN+rVV10": 3, "energy_eV": {"r²SCAN+rVV10": 7.41, "RPBE": 6.04, "rev-vdW-DF2": 7.39}, "methods_on_the_sign": "they agree", "bonds_cut": {"Nb–N": 4}, "its_ligands": "It had 1 of its 1 ligand already.", "atoms_tried": 3, "largest_move_of_the_rest_Å": 0.16}, {"leaves_as": "NbO₂(g)", "its_unpaired_electrons_in_r²SCAN+rVV10": 1, "energy_eV": {"r²SCAN+rVV10": 7.46, "RPBE": 4.96, "rev-vdW-DF2": 6.78}, "methods_on_the_sign": "they agree", "bonds_cut": {"Nb–N": 4, "Nb–O": 5}, "its_ligands": "It had 1 of its 2 ligands, and took 1 from other atoms.", "atoms_tried": 3, "largest_move_of_the_rest_Å": 0.17}, {"leaves_as": "NO(g)", "its_unpaired_electrons_in_r²SCAN+rVV10": 1, "energy_eV": {"r²SCAN+rVV10": 8.62, "RPBE": 7.31, "rev-vdW-DF2": 8.12}, "methods_on_the_sign": "they agree", "bonds_cut": {"Nb–N": 5, "Nb–O": 1}, "net_bonds_gained_by_the_rest": {"Nb–O": 1}, "its_ligands": "It had none of its 1 ligand, and took 1 from other atoms.", "atoms_tried": 1, "largest_move_of_the_rest_Å": 0.68}], "from_the_starting_surface": [{"leaves_as": "Nb(g)", "its_unpaired_electrons_in_r²SCAN+rVV10": 5, "energy_eV": {"r²SCAN+rVV10": 8.64, "RPBE": 7.92, "rev-vdW-DF2": 9.38}, "methods_on_the_sign": "they agree", "bonds_cut": {"Nb–N": 5}, "atoms_tried": 1, "largest_move_of_the_rest_Å": 0.2}]}, "the_modified_layer": {"about": "All in r²SCAN+rVV10, as means over each group. For the surface's own atoms, two numbers are the values before and after the modification. Bonds are judged by distance. A back bond joins two of the starting surface's atoms, other than H and terminal groups, and counts as broken once it's 25% longer or another atom has gone into it. ICOHP (more negative for a stronger covalent bond, and not a bond energy) and the bond order ICOBI come from our DFT code's own, still provisional projection, and compare only between bonds of the same elements. Bader's charges are left out where their basins are in doubt. Löwdin's depend on the projection, and show only trends.", "added_atoms": [{"atoms": "2 O, bonded to 1 Nb", "height_over_those_Å": 1.7, "Bader_charge_e": -0.91, "Löwdin_charge_e": -0.45, "O–Nb": {"length_Å": 1.698, "ICOHP_eV": -12.29, "ICOBI": 2.07}}, {"atoms": "2 O, bonded to 5 Nb", "height_over_those_Å": 0.39, "Bader_charge_e": -1.39, "Löwdin_charge_e": -0.84, "O–Nb": {"length_Å": 2.351, "range_Å": [2.18, 2.39], "ICOHP_eV": -2.16, "ICOBI": 0.27}}], "lowest_and_highest_added_atom_over_the_starting_top_Å": [-2.38, 2.08], "mean_distance_to_the_nearest_like_added_atom_Å": {"O": 4.46}, "the_surface's_atoms": [{"atoms": "12 Nb, bonded to 1 O of the added atoms", "rise_Å": 0.1, "Bader_charge_e": [1.68, 1.59], "change_of_Löwdin_charge_e": 0.02, "back_bonds_an_atom": {"before": 5.8, "kept": 4.2, "lost_in_the_exchange": 1.7}, "kept_back_bonds": {"to": "N", "length_Å": [2.235, 2.214], "ICOHP_eV": [-3.15, -3.3], "ICOBI": [0.426, 0.442]}}], "broken_back_bonds_in_the_cell": 0}, "levels_eV": {"work_function_before_and_after": {"r²SCAN+rVV10": [3.18, 4.54], "RPBE": [3.0, 4.35], "rev-vdW-DF2": [3.56, 4.8]}, "its_change": {"r²SCAN+rVV10": 1.36, "RPBE": 1.35, "rev-vdW-DF2": 1.24}}, "other_structures": {"others_that_r²SCAN+rVV10_relaxed_to_within_0.01_to_0.2_eV_a_cell": 0, "some_with_other_sites_or_bonds (which needn't be the next lowest)": [{"r²SCAN+rVV10_energy_above_this_one_eV_a_cell": 0.22, "added_atoms": "2 O bonded to 1 Nb; 2 O bonded to 5 Nb. Broken bonds of the surface's own: 1."}]}, "structure": {"about": "Relaxed in r²SCAN+rVV10, in Cartesian Å, and without its 16 deepest atoms.", "cell": [[8.805, 0.0, 0.0], [0.0, 8.805, 0.0], [0.0, 0.0, 26.0]], "added": ["O 2.20 2.20 10.84", "O 6.60 6.61 10.84", "O 6.60 6.61 6.38", "O 2.20 2.20 6.38"], "others": ["Nb 2.20 2.20 9.14", "Nb 6.60 6.61 9.14", "N 4.36 2.20 8.62", "N 8.77 6.61 8.62", "N 6.60 8.77 8.62", "N 2.20 4.37 8.62", "N 6.60 4.44 8.62", "N 0.04 2.20 8.62", "N 2.20 0.04 8.62", "N 4.44 6.61 8.62", "Nb 2.20 6.61 8.45", "Nb 6.60 2.20 8.45", "Nb 8.80 4.41 8.43", "Nb 8.80 0.00 8.43", "Nb 4.40 0.00 8.43", "Nb 4.40 4.40 8.43", "Nb 0.19 6.61 6.44", "Nb 2.20 8.62 6.44", "Nb 4.59 2.20 6.44", "Nb 6.60 4.21 6.44", "Nb 6.60 0.19 6.44", "Nb 2.20 4.60 6.44", "Nb 4.21 6.61 6.44", "Nb 8.61 2.21 6.44", "N 8.80 4.41 6.38", "N 4.40 0.00 6.38", "N 8.80 0.00 6.38", "N 4.40 4.41 6.38", "Nb 4.40 4.40 4.20", "Nb 6.60 6.60 4.20", "Nb 4.40 0.00 4.20", "Nb 6.60 2.20 4.20", "Nb 0.00 4.40 4.20", "Nb 2.20 6.60 4.20", "Nb 0.00 0.00 4.20", "Nb 2.20 2.20 4.20", "N 6.60 4.40 4.20", "N 0.00 6.60 4.20", "N 6.60 0.00 4.20", "N 0.00 2.20 4.20", "N 2.20 4.40 4.20", "N 4.40 6.60 4.20", "N 2.20 0.00 4.20", "N 4.40 2.20 4.20"]}, "notes_on_the_results": {"doubts": ["An added atom is bonded to a held one, so the slab is thin for this layer."]}, "run_times": ["r²SCAN+rVV10 relaxation of the starting surface in our DFT code, with other functionals' single points (64 atoms): 2,398 s on 16 vCPUs (Intel Xeon).", "r²SCAN+rVV10 relaxations of a gas in our DFT code, with other functionals' single points, 9 runs (1 to 4 atoms): 29 to 1,162 s each on 8 vCPUs (AMD EPYC, AMD EPYC 9755, Intel Xeon).", "relaxations with the treatment undone, on the learned potential PET-MAD-S (1.6): 61 s on 32 vCPUs (AMD EPYC 9755).", "r²SCAN+rVV10 relaxations of the surfaces that products leave behind, in our DFT code, with other functionals' single points, 2 runs (62 to 63 atoms): 1,122 to 2,824 s each on 32 vCPUs (AMD EPYC 9755, Intel Xeon 6975P-C).", "basin hopping on the learned potentials PET-MAD-XS and PET-MAD-S (1.6), 3 runs (64 atoms): 597 to 835 s each on 16 vCPUs (AMD EPYC, Intel Xeon).", "r²SCAN+rVV10 relaxations of a coverage's candidates in our DFT code, with other functionals' single points, 2 runs (64 atoms): 1,924 to 2,092 s each on 32 vCPUs (AMD EPYC 9755, Intel Xeon 6975P-C).", "relaxations with a learned potential, and not DFT, 3 runs (64 atoms): 1 to 2 s each on one shared H100.", "a look for atoms to remove, on the learned potential PET-MAD-S (1.6): 20 s on 32 vCPUs (AMD EPYC 9755)."]}